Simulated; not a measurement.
{"formula": "Cu3Zn2Al", "space_group": "Cmmm", "property": "orbital make-up of the electronic states", "method": {"name": "r²SCAN, with Löwdin's projections of the states", "program": "our DFT code", "known_error": "In our tests on 61 crystals, our DFT code and VASP agreed within 0.05 eV on a centre and 1 point on a share nine times in ten, but another choice of orbitals often changes a share by 10 to 60% of itself, and typically moves a centre by 0.1 eV, or by 0.3 for an early metal's d and 0.7 for a metal's p."}, "notes": ["Our DFT code projects the states on free atoms' orbitals, made orthogonal by Löwdin's method, and our own script averages over energy, so counts and shares are approximate.", "A shell's centre is the mean energy of the middle 80% of its filled states, over all its element's atoms, and its marks are the means around their 10% and 90% points. Its count includes its share of the bonds, so a formally empty shell has one too.", "In our tests against measurement (in arXiv:1505.05245 and arXiv:2007.11150), r²SCAN put the d states of Zn and Cd 1.6 to 3.2 eV too high.", "Energies are from the Fermi level, and states are counted down to −12 eV, or −17 for Zn 3d and Al 3p. A shell may have gaps between its marks, so its centre is a mean and needn't be a level. Weight in a distant band can pull a mark far out, and the centre too.", "Densities of states are of both spins, and are converged to about 5%, except beside narrow peaks and in dips. Those at the Fermi level are averaged over about 0.1 eV, so beside a steep edge they take in its tail."], "caution": "Some of these results are doubtful; see the notes after them.", "values": {"filled_shells": {"Cu 3d": {"electrons_per_atom": 9.8, "centre_eV": -3.78, "lower_mark_eV": -5.0, "upper_mark_eV": -2.9}, "Zn 3d": {"electrons_per_atom": 10.0, "centre_eV": -7.91, "lower_mark_eV": -8.3, "upper_mark_eV": -7.2}, "Al 3p": {"electrons_per_atom": 3.0, "centre_eV": -4.31, "lower_mark_eV": -8.5, "upper_mark_eV": -0.9}}, "states_at_the_fermi_level_per_eV_per_atom": 0.2, "mean_states_per_eV_per_atom_in_ranges_from_the_fermi_level": {"−1.5 to 0 eV": 0.26, "−0.3 to 0 eV": 0.22, "0 to 0.3 eV": 0.19, "0 to 1.5 eV": 0.17}, "shares_at_the_fermi_level_percent": {"Al 3p": 24, "Cu 3d": 14, "Zn 3d": 1, "the rest": 61}, "states_at_the_fermi_level_per_eV_per_atom_of_its_element": {"Cu 3d": 0.056, "Zn 3d": 0.006, "Al 3p": 0.28}}, "structure": {"cell": {"a": 4.077, "b": 12.223, "c": 3.027}, "sites": [["Cu", "2a", 0, 0, 0], ["Cu", "4i", 0, 0.3338, 0], ["Zn", "4j", 0, 0.1671, 0.5], ["Al", "2c", 0.5, 0, 0.5]], "relaxed_in": "r²SCAN", "starting_structure": "a calculated one from the Alexandria database"}, "ground_state": {"method": "r²SCAN", "program": "our DFT code", "energy_above_hull_meV_per_atom": 13, "magnetic_order": "none"}, "notes_on_the_results": {"notes": ["Within 1.5 eV of the Fermi level the density of states, per eV and atom and averaged over about 0.1 eV, is highest (0.34) at the lower end of that range. Within 1.5 eV of the Fermi level it is lowest (0.14) at +1.05 eV.", "The rest of the states lies in shells that aren't named, such as most elements' outer s, or in no orbital, as between the atoms. At the Fermi level it is so large that the named shells are a poor description. Most metals' empty p shells aren't projected on, so their neighbours' counts and shares take in part of that weight."]}, "run_times": {"this_property": ["Our DFT code, r²SCAN single point with density of states (6 atoms, 972 k-points, 6,358-point k-mesh for the density of states): 23 s on 16 vCPUs (AMD EPYC)."]}}